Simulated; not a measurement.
{"step": "NbF5* + SiCl3* → NbF4* + SiCl3F*", "face": "NbSi₂(10-12)", "about": "Part of a network of reactions for the thermal atomic layer deposition of NbSi2 on itself. The slab was cut from the crystal at rev-vdW-DF2's lattice (a = 4.810, c = 6.607 Å), and is 7.6 Å thick, with its lowest 52% of atoms held and Si outermost. In rev-vdW-DF2 it had the lowest surface energy, by only 1 to 3%, of 24 endings of 6 low-index faces that aren't polar, each in its smallest cell, at chemical potentials midway between those of the film's equilibria with its two neighbouring solids. In rev-vdW-DF2's tests of this slab with Cl, CO and an adatom, a finer k-mesh than the energies' moved an energy of adsorption by up to 0.006 eV (0.5%), a wider cell (where the site was the same) by 0.01 eV (1.0%), and more held layers by 0.03 eV (2.5%), where the percentages are of those energies' mean size.", "method": "Plane-wave PAW DFT in our DFT code. rev-vdW-DF2 made the structures and vibrations, from starts that learned potentials proposed, and r²SCAN+rVV10, optB88-vdW and RPBE are single points on those structures. optB88-vdW is close kin to rev-vdW-DF2, so their agreement shows little, and RPBE has no dispersion, so it binds large fragments too weakly. A star marks what is adsorbed. Each fragment is alone in its cell on a clean face, where a film that grows is crowded and rough. Energies are electronic, with no zero-point energy unless they say so. The slab is Nb36Si80, with its lowest 60 atoms held, in a cell of 2.05 nm² by 25 Å, with a dipole correction. Its k-mesh is 2×2 shifted for structures and 2×2 shifted for energies, which are extrapolated from a Gaussian smearing of 0.2 eV. Each energy had a search for lower electronic states. rev-vdW-DF2's also tested for a magnet, and the other methods have spin only where it found one. Wavenumbers are with the slab held still, so by the reduced mass the stretch of a bond to one of its atoms is too low, by up to about half where that atom is much the lighter. Reactants and products are each at their lowest found, and apart, from runs that aren't among those timed here. For a metal complex that any cycle doses, a whole silane, H2, O2, O3 and N2O, that is only among the forms in which it lands from the gas. Atoms count as bonded within 1.22 times the sum of their covalent radii plus 0.1 Å, and hollows of different stacking aren't told apart.", "search": "The learned potential PET-MAD began 18 scans and 40 guesses with the bonds half made, and refined the lowest, which it also tried at 24 other places. Another learned potential climbed from 32 copies of the lowest tops. DFT tried 2 of the lowest paths, and a lower one may exist. Moves between sites and conformers are taken to be faster than the step. One calculator jumped between all these structures, which is the likely cause of any warning on its trajectory's energy.", "known_errors": ["Against 15 barriers of small molecules on Ru, Rh, Ir and NiAl, derived from measurements (three are those of functionals that match molecular beams, one of them RPBE), the mean absolute error was 0.41 eV (46% of the mean size) in rev-vdW-DF2, 0.50 (55%) in r²SCAN+rVV10, 0.35 (39%) in optB88-vdW and 0.16 (18%) in RPBE. On average rev-vdW-DF2 put the 7 from the gas 0.56 eV (77%) too low, the 5 splittings on the surface 0.29 eV (31%) too low and the 3 recombinations 0.28 eV (22%) too high. In rev-vdW-DF2, 29 differences between them of over 0.2 eV (0.87 on average) were 58% off, and 86% had the right sign. So rev-vdW-DF2 missed our pass mark (0.2 eV and 25%, with differences under 50% off and 85% right in sign). RPBE met it. Trends between faces are barely tested. No measured case had a halogen, a precursor or a large ligand, or was on Mo or a silicide.", "In all 26 whole reactions that were checked against tabulated enthalpies (of metal halides, carbonyls and RuO₄), all four methods put the way from the gaseous precursor to the film too far uphill, by a mean 1.6 to 1.9 eV a molecule (47% to 57% of the mean size). Their spread doesn't show this error, and how it's shared among the steps is unknown.", "A random 162 steps were searched again on PET-MAD alone, about three times as hard and from another seed. In rev-vdW-DF2 its top was over 0.1 eV lower (about 14% of a typical barrier) in 24, and that much higher in 11. Only 10 of the lower ones were converged saddles that lead to the products, and those were at most 0.5 eV lower.", "As a test of the program alone, VASP made r²SCAN+rVV10 single points on the same structures for 1099 steps of smaller fragments without spin. Its barriers differed from our DFT code's by a mean 0.004 eV (0.6% of their mean size), and by at most 0.03."], "outcome": "The top is a saddle that was converged on DFT's forces, with a negative curvature along its mode. DFT relaxations from its two sides gave the structures before and after it. Those could stop at 0.05 eV/Å, so either may be a shelf and no true minimum.", "top_above_the_reactants_eV": {"rev-vdW-DF2": 0.6, "r²SCAN+rVV10": 0.61, "optB88-vdW": 0.43, "RPBE": 0.23, "range": "0.38 eV, 81% of their mean size (0.18 eV without RPBE)"}, "reaction_energy_eV": {"rev-vdW-DF2": -0.17, "r²SCAN+rVV10": -0.23, "optB88-vdW": -0.27, "RPBE": -1.11, "range": "0.94 eV, 211% of their mean size (0.10 eV without RPBE)", "signs": "agree"}, "rates": {"about": "By transition-state theory, at kT/h over the highest in free energy of the top and the two sides, with no tunnelling, diffusion or count of equivalent paths. Where two fragments meet, a constant is per site, and is to be multiplied by both coverages. The adsorbate's atoms vibrate harmonically on a rigid slab, with imaginary modes and those under 50 cm⁻¹ raised to that, which understates the entropy of what is loosely bound.", "°C": [200, 300, 400], "forward": {"rev-vdW-DF2_zero_point_change_to_the_top_eV": 0.01, "rev-vdW-DF2_prefactor_over_the_top_at_300_°C_per_s": "1.3e+13", "log10_rate_constant_per_s": {"rev-vdW-DF2": [6.7, 7.8, 8.6], "r²SCAN+rVV10": [6.5, 7.7, 8.5], "optB88-vdW": [8.4, 9.2, 9.8], "RPBE": [10.6, 11.0, 11.4], "range": [4.1, 3.3, 2.9], "range_without_RPBE": [1.9, 1.5, 1.3]}}, "backward": {"rev-vdW-DF2_zero_point_change_to_the_top_eV": -0.04, "rev-vdW-DF2_prefactor_over_the_top_at_300_°C_per_s": "7.4e+11", "log10_rate_constant_per_s": {"rev-vdW-DF2": [4.1, 5.5, 6.5], "r²SCAN+rVV10": [3.3, 4.8, 5.9], "optB88-vdW": [4.8, 6.1, 7.0], "RPBE": [-2.0, 0.5, 2.2], "range": [6.8, 5.6, 4.8], "range_without_RPBE": [1.5, 1.3, 1.1]}}}, "in_rev-vdW-DF2": {"apart": {"NbF5*": "Nb to 2 Nb and 3 Si; F to 1 Si (×3); F to 1 Nb", "SiCl3*": "Si to 1 Nb; Cl to 1 Nb", "NbF4*": "Nb to 1 Nb and 2 Si; F to 1 Si", "SiCl3F*": "no bond to the slab"}, "along_the_path": {"before": {"eV_against_the_top_on_the_structures_mesh": -0.24, "parting_Nb1–F5_Å": 1.89, "forming_F5–Si8_Å": 3.04, "bonded": "Nb to 1 Nb and 1 Si; F to 1 Nb; Si to 1 Si; Cl to 1 Nb"}, "top": {"eV_against_the_top_on_the_structures_mesh": 0.0, "parting_Nb1–F5_Å": 2.06, "forming_F5–Si8_Å": 2.06, "bonded": "Nb to 1 Si; F to 1 Nb; Si to 1 Si; Cl to 1 Nb"}, "after": {"eV_against_the_top_on_the_structures_mesh": -0.65, "parting_Nb1–F5_Å": 3.62, "forming_F5–Si8_Å": 1.6, "bonded": "Nb to 1 Nb and 2 Si; F to 1 Nb; Si to 1 Si; Cl to 1 Nb and 1 Si"}}, "at_the_top": {"bonds_to_the_slab_Å": {"Nb1–Si(s)": [2.75], "F2–Nb(s)": [2.29], "Si8–Si(s)": [2.33], "Cl10–Nb(s)": [2.63]}, "own_bonds_Å": {"Nb1–F2": 2.01, "Nb1–F3": 1.89, "Nb1–F4": 1.88, "Nb1–F5": 2.06, "Nb1–F6": 1.87, "F5–Si8": 2.06, "Cl7–Si8": 2.05, "Si8–Cl9": 2.05, "Si8–Cl10": 2.44}, "bader_charge_e": -0.93, "bader_charges_e": {"Nb1": 2.62, "F2": -0.73, "F3": -0.64, "F4": -0.62, "F5": -0.78, "F6": -0.59, "Cl7": -0.7, "Si8": 1.84, "Cl9": -0.71, "Cl10": -0.63}, "work_function_eV": {"clean": 4.98, "with_it": 5.38}, "d_band_centre_of_the_bonded_atoms_when_clean_eV": 0.62, "largest_move_of_a_slab_atom_Å": 0.25, "wavenumbers_cm-1": "191i 22 32 52 56 71 78 80 94 104 113 127 147 164 178 194 206 228 251 263 279 298 317 385 434 535 573 592 641 653", "structure_Å": "Nb1 0.00 0.00 2.12; F2 -0.25 -1.75 1.17; F3 1.72 -0.77 2.32; F4 -1.85 -0.25 2.33; F5 -0.34 2.02 2.04; F6 0.23 0.47 3.91; Cl7 -2.78 2.97 3.41; Si8 -1.33 3.82 2.23; Cl9 0.25 4.58 3.30; Cl10 -2.47 5.95 1.92; Si(s) 1.03 0.70 -0.33; Nb(s) 0.16 -1.90 -1.08; Si(s) -1.51 3.83 -0.09; Nb(s) -3.07 5.94 -0.64"}}, "notes": ["SiCl3F* is taken as it lands from the gas, with no full bond from its Si to the slab. A form with one may be much lower, and may be the one in which it lands on another face.", "Whatever has over nine atoms other than H is in a wider cell than the rest. Each energy is taken against its own cell's clean slab.", "Past the top further bonds part, to give NbF4* + SiCl2F* + Cl*, so the path doesn't end at the equation's products, and any backward rate follows only from detailed balance."], "run_times": ["a search for a fragment's poses with the learned potential PET-MAD (122 atoms): 1,311 s on 16 vCPUs (AMD EPYC).", "a search for a step's saddles with the learned potential PET-MAD (126 atoms): 3,462 s on 16 vCPUs (AMD EPYC).", "rev-vdW-DF2 search for a saddle and its ends in our DFT code, with the learned potential PET-MAD choosing the steps (126 atoms): 1,374 s on 16 vCPUs (AMD EPYC).", "rev-vdW-DF2 relaxation of a slab in our DFT code (116 atoms): 73 s on 16 vCPUs (AMD EPYC).", "rev-vdW-DF2 single point on a slab in our DFT code, with a search for lower electronic states, 3 runs (116 to 126 atoms): 48 to 345 s each on 16 vCPUs (AMD EPYC).", "r²SCAN+rVV10 single point on a slab in our DFT code, with a search for lower electronic states, 2 runs (116 to 126 atoms): 156 to 188 s each on 16 vCPUs (AMD EPYC).", "optB88-vdW single point on a slab in our DFT code, with a search for lower electronic states, 2 runs (116 to 126 atoms): 54 to 63 s each on 16 vCPUs (AMD EPYC).", "RPBE single point on a slab in our DFT code, with a search for lower electronic states, 2 runs (116 to 126 atoms): 42 to 49 s each on 16 vCPUs (AMD EPYC).", "searches for saddles and their ends with a learned potential, and not DFT (126 atoms): 33 s on one shared H100.", "rev-vdW-DF2 force constants of an adsorbate by finite differences in our DFT code, 2 runs (126 atoms): 939 to 1,229 s each on 16 vCPUs (AMD EPYC)."]}